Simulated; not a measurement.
{"formula": "C12H11N5O", "space_group": "P2_1", "property": "Bader charges", "method": {"name": "r²SCAN+rVV10, with Bader's analysis of the density", "program": "our DFT code", "known_error": "In our tests on over 100 crystals, our DFT code's and VASP's mean charges of an element differed by 0.01 e in the median, and by about 0.3 e at most, in perchlorates, where our DFT code's match a calculation with all the electrons."}, "notes": ["Sites are numbered by element in the order of the structure's list, and are given only where an element's atoms differ by 0.05 e or more.", "A Bader charge is not an oxidation state: in a salt it's usually smaller, and in an alloy it also counts how the atoms share the space.", "Our own script averages the atoms' charges, and gives any maximum of the density on a bond between two like atoms of a non-metal or metalloid to those atoms.", "The remaining notes are on the crystal's structure and ground state.", "In a crystal of molecules, the gap in r²SCAN+rVV10 was typically 35 to 45% narrower than by G₀W₀ in our tests."], "values": {"mean_charges_e": {"C": 0.39, "H": 0.17, "O": -0.68, "N": -1.19}, "charges_of_unlike_sites_e": {"C1": -0.01, "C2": -0.04, "C3": -0.03, "C4": 0.39, "C5": 0.92, "C6": -0.02, "C7": -0.04, "C8": -0.05, "C9": 0.62, "C10": 0.61, "C11": 1.2, "C12": 1.15, "H1": 0.05, "H2": 0.05, "H3": 0.07, "H4": 0.05, "H5": 0.48, "H6": 0.06, "H7": 0.05, "H8": 0.38, "H9": 0.5, "H10": 0.05, "H11": 0.18, "N1": -1.32, "N2": -1.31, "N3": -1.28, "N4": -0.81, "N5": -1.25}, "mean_basin_volumes_Å3": {"C": 9.4, "H": 5.8, "O": 12.9, "N": 16.4}}, "structure": {"cell": {"a": 8.333, "b": 6.602, "c": 10.026, "beta": 91.38}, "sites": [["C", "2a", 0.0141, 0, 0.3076], ["C", "2a", 0.0614, 0.8046, 0.3444], ["C", "2a", 0.1054, 0.1653, 0.3512], ["C", "2a", 0.132, 0.5297, 0.7786], ["C", "2a", 0.1733, 0.0317, 0.0102], ["C", "2a", 0.1987, 0.7745, 0.4228], ["C", "2a", 0.243, 0.1354, 0.4298], ["C", "2a", 0.2899, 0.94, 0.4654], ["C", "2a", 0.317, 0.0163, 0.0874], ["C", "2a", 0.3731, 0.8256, 0.1249], ["C", "2a", 0.4748, 0.3149, 0.7993], ["C", "2a", 0.4767, 0.6845, 0.8098], ["H", "2a", -0.0087, 0.6761, 0.3089], ["H", "2a", 0.0694, 0.3171, 0.3215], ["H", "2a", 0.1423, 0.414, 0.8564], ["H", "2a", 0.1349, 0.6803, 0.8237], ["H", "2a", 0.182, 0.6446, 0.0694], ["H", "2a", 0.2352, 0.6226, 0.4508], ["H", "2a", 0.3139, 0.2644, 0.4632], ["H", "2a", 0.3096, 0.1704, 0.7079], ["H", "2a", 0.3503, 0.5175, 0.1271], ["H", "2a", 0.3975, 0.9172, 0.5267], ["H", "2a", 0.4135, 0.821, 0.7787], ["O", "2a", 0.2724, 0.5098, 0.6935], ["N", "2a", 0.0557, 0.0405, 0.9461], ["N", "2a", 0.2996, 0.6503, 0.0972], ["N", "2a", 0.3911, 0.1963, 0.1211], ["N", "2a", 0.4105, 0.5044, 0.7725], ["N", "2a", 0.4133, 0.1457, 0.7613]], "relaxed_in": "r²SCAN+rVV10", "starting_structure": "a measured one from the Crystallography Open Database"}, "ground_state": {"method": "r²SCAN+rVV10", "program": "our DFT code", "energy_above_hull_meV_per_atom": 294, "magnetic_order": "none"}, "notes_on_the_results": {"notes": ["The remaining notes are on the crystal's structure and ground state.", "Its volume ends 6% smaller than in the measured structure from which it began. The calculation leaves out thermal and zero-point expansion."]}, "run_times": {"this_property": ["Our DFT code, r²SCAN+rVV10 single point with Bader charges (58 atoms, 72 k-points): 52 s on 16 vCPUs (Intel Xeon)."]}}